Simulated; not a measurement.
{"formula": "Sc2CuAg", "space_group": "P4/mmm", "property": "electric field gradients and quadrupole couplings", "method": {"name": "r²SCAN", "program": "dft", "known_error": "In our tests on 74 crystals, 83 quadrupole couplings of various elements lay typically 10% from the measured ones, and within 25% four times in five, though small ones can be far off."}, "notes": ["The gradients are for atoms at rest. Vzz is the tensor's principal value of largest size. A coupling is the size of eQVzz/h, for the isotope's tabulated quadrupole moment Q (Stone, IAEA, INDC(NDS)-0833, 2021)."], "caution": "Some of these results are doubtful; see the notes after them.", "structure": {"cell": {"a": 3.302, "c": 6.756}, "sites": [["Sc", "2g", 0, 0, 0.2326], ["Cu", "1c", 0.5, 0.5, 0], ["Ag", "1d", 0.5, 0.5, 0.5]], "relaxed_in": "r²SCAN", "starting_structure": "a calculated one from the Alexandria database"}, "values": {"sites": {"Sc": {"Vzz_1e21_V_per_m2": 0.1, "asymmetry": 0.0, "isotope": "45Sc", "quadrupole_coupling_size_MHz": 0.514, "highest_NQR_line_MHz": 0.11}, "Cu": {"Vzz_1e21_V_per_m2": 0.75, "asymmetry": 0.0, "Vzz_axis": "along c", "isotope": "63Cu", "quadrupole_coupling_size_MHz": 4.0, "highest_NQR_line_MHz": 2.0}, "Ag": {"Vzz_1e21_V_per_m2": -2.08, "asymmetry": 0.0}}}, "ground_state": {"method": "r²SCAN", "program": "dft", "energy_above_hull_meV_per_atom": 1, "magnetic_order": "none"}, "notes_on_the_results": {"notes": ["By Löwdin's projections, Cu's d orbitals hold 9.68 electrons, and dxy + dx²−y² − (dxz + dyz)/2 − dz² is 0.00, with z along the axis of Vzz. These counts move charge from anions to cations, so they compare only between sites with like neighbours, and to about 0.03 electron. A positive imbalance makes Vzz more positive, but uneven p orbitals, which aren't counted, often outweigh it.", "At Sc and Ag, a coarser mesh of k-points may change the gradient by up to a quarter, or by 0.04 × 10²¹ V/m² where it is small.", "The remaining notes are on the crystal's structure and ground state.", "Learned potentials relaxed some other structures of this formula and put them higher, and DFT didn't calculate them, so one may still be lower."]}, "run_times": {"this_property": ["r²SCAN single point with electric field gradients (4 atoms, 13,750 k-points): 14 s on 16 vCPUs (AMD EPYC).", "r²SCAN single point with electric field gradients (4 atoms, 5,184 k-points): 26 s on 4 vCPUs (AMD EPYC).", "r²SCAN single point (4 atoms, 2,744 k-points): 20 s on 4 vCPUs (AMD EPYC).", "Together these used 6.8 vCPU-minutes."]}}